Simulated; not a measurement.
{"formula": "La2Y3Pt2", "space_group": "C2/m", "property": "relaxed structure and formation energy", "method": {"name": "r²SCAN", "program": "dft", "known_error": "On alloys and other crystals with few anions or none in our tests, it missed measured formation enthalpies by 0.05 eV per atom and volumes by 1.5% on average. Its competing phases and elements may have used any of our builds. Put on one zero, their energies agreed within 0.13 meV per atom in nine of ten, but about one magnetic run in fifty ended in another state."}, "notes": ["A learned potential took the relaxation's first steps, and DFT finished it. No distortion of lower symmetry was looked for, except any that an order of spins or orbitals brings, so the crystal may be unstable against one.", "The values with spin–orbit coupling rest on a further run, with no atom moved and the spins started along c. All the others leave it out.", "The hull is built from a list of measured and predicted phases of these elements, in the same method. Most of those were relaxed by a learned potential and then loosely by DFT, which in a few left the potential's cell as it was.", "In our tests the cohesive energies of 22 transition metals missed by 0.4 eV per atom on average, and a compound carries its elements' errors in proportion.", "The states at the Fermi level are averaged over about 0.1 eV.", "A label such as Y1 counts that element's sites, in the structure's order.", "The formation energy is relative to double hcp La, hcp Y (ferromagnetic in r²SCAN, unlike the real metal; the moments lower that metal by about 40 meV per Y atom) and fcc Pt.", "Our list of phases has no other structure of this formula, so none was compared."], "caution": "Some of these results are doubtful; see the notes after them.", "values": {"formation_energy_eV_per_atom": -0.815, "energy_above_hull_meV_per_atom": 27, "cohesive_energy_eV_per_atom": 5.33, "band_gap_eV": 0.0, "states_at_fermi_level_per_eV_per_atom": 0.89, "unenhanced_sommerfeld_coefficient_mJ_per_K2_per_mol_of_atoms": 2.1, "density_g_per_cm3": 7.71, "volume_Å3_per_atom": 28.74, "magnetic_order": "ferromagnetic", "kind_of_order_is_decided_in_this_method": false, "net_moment_μB_per_formula_unit": 1.17, "formation_energy_with_spin_orbit_eV_per_atom": -0.806, "band_gap_with_spin_orbit_eV": 0.0, "states_at_fermi_level_with_spin_orbit_per_eV_per_atom": 0.89, "dimensions_of_bonding": 3, "is_polar": false, "nearest_neighbours_Å": {"Y–Pt": 2.85, "La–Pt": 3.03}, "neighbours": {"La": "2 Pt at 3.03 Å (78° apart), 4 La (2 at 3.71 and 2 at 3.80 Å) and 7 Y (1 at 3.78, 4 at 3.81 and 2 at 3.83 Å)", "Y1": "4 Pt at 2.99 Å, 4 Y (2 at 3.60 and 2 at 3.80 Å) and 6 La (2 at 3.78 and 4 at 3.83 Å)", "Y2": "3 Pt (2 at 2.85 and 1 at 3.02 Å), 6 Y at 3.56 to 3.80 Å and 4 La at 3.81 Å", "Pt": "5 Y (2 at 2.85, 2 at 2.99 and 1 at 3.02 Å) and 2 La at 3.03 Å"}, "shortest_distances_of_other_pairs_Å": {"Pt–Pt": 3.8}, "lowest_mixture_of_other_formulas": [{"formula": "Y2Pt", "space_group": "Pnma", "share_of_atoms": 0.643, "formation_energy_eV_per_atom": -0.998, "structure_is_from": "the Materials Project"}, {"formula": "La7Pt3", "space_group": "P6_3mc", "share_of_atoms": 0.238, "formation_energy_eV_per_atom": -0.844, "structure_is_from": "the Materials Project"}, {"formula": "La", "share_of_atoms": 0.119}], "energy_above_that_mixture_meV_per_atom": 27}, "structure": {"cell": {"a": 12.738, "b": 3.801, "c": 9.323, "beta": 116.94}, "sites": [["La", "4i", 0.3327, 0, 0.1891], ["Y", "2a", 0, 0, 0], ["Y", "4i", 0.118, 0, 0.4311], ["Pt", "4i", 0.3311, 0, 0.7567]], "relaxed_in": "r²SCAN", "before_relaxation": {"source": "a calculated one from the Alexandria database", "space_group": "C2/m", "cell": {"a": 12.638, "b": 3.797, "c": 9.293, "beta": 116.66}, "sites": [["La", "4i", 0.3341, 0, 0.1855], ["Y", "2a", 0, 0, 0], ["Y", "4i", 0.1166, 0, 0.4329], ["Pt", "4i", 0.3308, 0, 0.758]]}}, "notes_on_the_results": {"notes": ["The relaxed crystal is itself among the listed phases, one from Alexandria.", "The magnetic order is undecided, since a rougher run with opposed spins, which are slight within the atomic spheres, ended near or below parallel spins and wasn't followed up. DFT often gives a metal weak moments that the real one lacks, so this one's may not be real."]}, "run_times": {"relaxation_and_ground_state": ["The learned potential PET-MAD, first guess at the structure, which DFT may not use (7 atoms): 23 s on 4 vCPUs (Intel Xeon).", "r²SCAN single point, 13 runs (7 atoms): from 7 s (189 k-points, light settings) to 49 s (189 k-points, spin-polarised, light settings) on 4 vCPUs, summing to 5.7 min.", "r²SCAN single point (7 atoms, 432 k-points, spin-polarised): 36 s on 16 vCPUs (Intel Xeon).", "r²SCAN relaxation, 2 runs (7 atoms, 200 k-points, 5 steps): 15 s and 34 s (spin-polarised) on 16 vCPUs (Intel Xeon).", "r²SCAN single point with band energies (7 atoms, 432 k-points, bands at 314 k-points, spin-polarised): 58 s on 16 vCPUs (Intel Xeon).", "r²SCAN single point with density of states (7 atoms, 108 k-points, 864-point k-mesh for the density of states, spin-polarised): 30 s on 16 vCPUs (Intel Xeon).", "r²SCAN+SOC single point with density of states (7 atoms, 108 k-points, 864-point k-mesh for the density of states): 99 s on 16 vCPUs (Intel Xeon).", "Together these used 97 vCPU-minutes."]}}